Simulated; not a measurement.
{"formula": "Sr2Pt2In", "space_group": "C2/c", "property": "pair of antisites", "of": {"defect": "In and Pt on each other's sites", "charge": 0}, "method": {"name": "r²SCAN supercell, relaxed in a fixed cell", "program": "dft", "known_error": "It wasn't checked against measurement; in our tests larger cells changed it by up to 0.52 eV, and may change it by more where the two atoms aren't neighbours or leave their sites."}, "notes": ["Two nearby atoms of unlike elements, from among In, Pt and Sr, were exchanged in a supercell of 60 atoms that repeats every 10.4 Å, and all atoms were relaxed in the fixed cell.", "The values leave out spin–orbit coupling."], "values": {"energy_to_exchange_two_nearby_atoms_eV": 1.37}, "structure": {"cell": {"a": 10.353, "b": 6.016, "c": 8.31, "beta": 103.2}, "sites": [["Sr", "8f", 0.1478, 0.1429, 0.1469], ["Pt", "8f", 0.1376, 0.3615, 0.502], ["In", "4e", 0, 0.6327, 0.25]], "relaxed_in": "r²SCAN", "starting_structure": "a measured one from the Crystallography Open Database"}, "ground_state": {"method": "r²SCAN", "program": "dft", "energy_above_hull_meV_per_atom": 0, "magnetic_order": "none"}, "notes_on_the_results": {"notes": ["The cheapest pair that stays exchanged is In–Pt (2.76 Å), whose exchange takes 1.37 eV.", "The mean distance to the atoms that were nearest to each site goes from 2.77 to 2.80 Å with Pt on In's site (3 Pt and 1 In, which end at 2.67 to 2.95 Å) and from 2.74 to 2.78 Å with In on Pt's site (2 Pt and 1 In, which end at 2.67 to 2.93 Å).", "A learned potential (PET-OMat) gave DFT its first guesses, and found no other low minimum by pushing the atoms around this pair, leaving aside any in which it goes back. Also relaxed: In–Pt (2.78 Å), 0.16 eV higher; In–Sr (3.62 Å), 0.97 eV higher; In–Sr (3.55 Å), 1.14 eV higher; In–Sr (3.57 Å), 1.15 eV higher; In–Sr (3.52 Å), 1.17 eV higher. That comparison is only on the relaxation's coarser k-points. Pt–Sr (3.21 Å) and Pt–Sr (3.24 Å) don't count, since on relaxing one of the two atoms goes back to its own site. A further pair was relaxed only with that potential, which puts Pt–Sr (3.25 Å) higher, though it can misrank them."]}, "run_times": {"this_property": ["The learned potential PET-OMat, relaxations of a supercell with an antisite pair (60 atoms, 9 defect positions): 44 s on 16 vCPUs (AMD EPYC).", "r²SCAN relaxation in a fixed cell, 9 runs (60 atoms, 12 k-points): from 45 s (4 steps) to 6.1 min (17 steps) on 16 vCPUs, summing to 19 min.", "r²SCAN single point, 18 runs: from 19 s (10 atoms, 576 k-points) to 4.0 min (60 atoms, 12 k-points, spin-polarised) on 16 vCPUs, summing to 37 min.", "r²SCAN single point (10 atoms, 72 k-points): 13 s on 4 vCPUs (Intel Xeon).", "Together these used 15 vCPU-hours.", "Its runs, timed or not, include those on the perfect crystal."]}}